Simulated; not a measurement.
{"formula": "LaIn2SnTe4", "space_group": "P2/m", "property": "Mössbauer parameters", "of": {"nucleus": "119Sn"}, "method": {"name": "r²SCAN+rVV10", "program": "dft", "known_error": "In our tests its isomer shifts missed 27 measured ones by 0.12 mm/s on average, and its splittings were typically a quarter off, and too large for tin(II)."}, "notes": ["The parameters are for atoms at rest. Velocities are for the γ ray of 23.87 keV. The splitting has the sign of eQVzz, for the excited level's tabulated quadrupole moment Q of −132 mb (Stone, IAEA, INDC(NDS)-0833, 2021).", "The isomer shift is against CaSnO₃ or SnO₂, from the density at the nucleus by a straight line that is fitted to the measured shifts of 27 sites. How well it ranks similar crystals hasn't been tested.", "Spin–orbit coupling is left out, which can move the gradients at and beside In, Sn and Te. In our tests it moved some heavy elements' by next to nothing, and Bi's in Bi₂Se₃ by over half."], "values": {"sites": {"Sn": {"isomer_shift_mm_per_s": 3.5, "quadrupole_splitting_mm_per_s": -0.3, "Vzz_1e21_V_per_m2": 3.53, "asymmetry": 0.47, "Vzz_axis": "at 71° to its shortest bond (to Te)"}}}, "structure": {"cell": {"a": 7.899, "b": 4.46, "c": 7.996, "beta": 108.94}, "sites": [["La", "1a", 0, 0, 0], ["In", "1f", 0, 0.5, 0.5], ["In", "1g", 0.5, 0, 0.5], ["Sn", "1e", 0.5, 0.5, 0], ["Te", "2m", 0.2493, 0, 0.7521], ["Te", "2n", 0.2492, 0.5, 0.2457]], "relaxed_in": "r²SCAN+rVV10", "starting_structure": "a calculated one from the Alexandria database"}, "ground_state": {"method": "r²SCAN+rVV10", "program": "dft", "energy_above_hull_meV_per_atom": 114, "magnetic_order": "none"}, "notes_on_the_results": {"notes": ["At Sn, a coarser mesh of k-points changes the quadrupole splitting by 0.02 mm/s.", "By Löwdin's projections, Sn's valence shell holds 1.88 s and 1.94 p electrons, of which the p orbital along the axis of Vzz holds 0.63 electrons, and the two across it 0.66 each on average. These counts move charge from anions to cations, so they compare only between sites with like neighbours, and to about 0.03 electron. In our tests an imbalance of under 0.2 electron followed the gradient poorly. In a few test crystals an s electron was worth about +3.6 mm/s of shift, and a p electron −0.4."]}, "run_times": {"this_property": ["r²SCAN+rVV10 single point with electric field gradients, 2 runs (8 atoms): 25 s (686 k-points) and 32 s (1,458 k-points) on 16 vCPUs (AMD EPYC).", "r²SCAN+rVV10 single point (8 atoms, 336 k-points): 23 s on 16 vCPUs (AMD EPYC).", "Together these used 21 vCPU-minutes."]}}